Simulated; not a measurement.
{"formula": "La3Ga5NbO14", "space_group": "C2", "property": "refractive index and optical absorption", "method": {"name": "r²SCAN by independent particles, moved to HSE06's gap, without excitons, local fields, phonons or spin–orbit coupling", "program": "dft", "known_error": "We have no test on magnets, and in our tests on 54 other crystals with direct gaps over 1.2 eV, it missed the refractive index measured below the gap by 3% on average."}, "notes": ["The onsets share the error of HSE06's gap. In our one test on a magnet of a 4d or 5d metal HSE06's gap was about 2 eV wider than the measured one, and in 44 magnetic insulators of 3d metals it missed by 0.7 eV on average.", "Coordinates of k are in the reciprocal axes of the conventional cell.", "The remaining notes are on the crystal's structure and ground state.", "r²SCAN can choose the wrong magnetic order, or give one to a crystal that really has none."], "caution": "Some of these results are doubtful; see the notes after them.", "values": {"refractive_index_at_long_wavelengths": 1.97, "electronic_permittivity": 3.88, "refractive_index_at_589_nm": 2.14, "refractive_index_at_589_nm_by_polarisation": {"nearly perpendicular to the bc plane": 1.98, "along b": 1.99, "at 3° from c": 2.42}, "birefringence_at_long_wavelengths": 0.108, "birefringence_at_589_nm": 0.437, "abbe_number": null, "onset_of_direct_absorption_at_1_per_μm_eV": 2.23, "onset_above_band_gap_eV": 0.35, "onset_of_direct_absorption_at_10_per_μm_eV": 2.27, "direct_absorption_at_589_nm_per_μm": 0, "efficiency_of_an_ideal_solar_cell_0.5_μm_thick_by_direct_absorption_percent": 9.2}, "structure": {"cell": {"a": 14.369, "b": 8.181, "c": 5.2, "beta": 90.91}, "sites": [["La", "2a", 0, 0, 0], ["La", "4c", 0.2134, 0.3644, 0.9863], ["Ga", "2b", 0, 0.3339, 0.5], ["Ga", "4c", 0.1237, 0.6884, 0.5052], ["Ga", "4c", 0.1636, 0.0756, 0.4686], ["Nb", "2a", 0, 0.5877, 0], ["O", "4c", 0.0434, 0.7634, 0.7536], ["O", "4c", 0.0704, 0.1931, 0.3007], ["O", "4c", 0.0766, 0.4423, 0.7298], ["O", "4c", 0.1128, 0.5493, 0.2205], ["O", "4c", 0.1544, 0.8751, 0.3071], ["O", "4c", 0.1662, 0.0811, 0.8163], ["O", "4c", 0.2332, 0.6593, 0.6954]], "relaxed_in": "r²SCAN", "starting_structure": "a calculated one from the Materials Project"}, "ground_state": {"method": "r²SCAN", "program": "dft", "energy_above_hull_meV_per_atom": 44, "magnetic_order": "ferromagnetic", "kind_of_order_is_decided_in_this_method": false}, "notes_on_the_results": {"notes": ["Every transition is moved up by 1.13 eV, which makes the least direct gap 2.23 eV, as in HSE06. The band gap in HSE06 is 1.89 eV, and without a phonon or the flip of a spin nothing is absorbed between the two.", "The transition across r²SCAN's least direct gap, at a point near k = (0.7, 0, −0.16), is weak: its Kane energy 2|p|²/m is 0.12 eV, as a mean over polarisations. No transition at that point up to 3.0 eV higher has a mean Kane energy of 1 eV. But absorption is strong just above that gap, so the transition across the least direct gap doesn't describe the edge.", "Some polarisation reaches 1 per μm at 2.23 eV, but from 2.63 to 3.12 eV none does, and only at 3.18 eV do they all. The first polarisation lies at 6° from c and the last along b, 90° apart. In between, the strongest absorption falls back to 0.06 per μm, at 2.68 eV.", "Up to 9 eV, the mean ε₂, smoothed, has peaks of 1.3 at 2.3 eV, 0.44 at 3.6 eV and 0.44 at 4.2 eV.", "The mean index doesn't rise from 656 nm to 486, where it is 2.05 and 1.88, so it has no Abbe number.", "Sunlight (AM1.5G) offers 17.2 mA/cm² above the band gap of 1.89 eV, of which a film 500 nm thick on a mirror, with no reflection at its front, absorbs 6.4 by direct transitions. With only the radiative loss of a perfect absorber with that gap, a film's efficiency would be 9.2%. That is as uncertain as the absorption near the edge.", "The shift exceeds the gap that it corrects, so the strength of the absorption near the edge is uncertain. Where that absorption is strong, the index is uncertain too, even at long wavelengths. In a magnet one shift for all transitions is crude, and those within an ion's own shell, which colour many such crystals, are missing. r²SCAN misplaces the f levels of La, so the transitions from or to them are unreliable.", "A weaker band lies below the main absorption, and the onset at 1 per μm may be either's.", "The remaining notes are on the crystal's structure and ground state.", "The crystal's relaxation began in space group P321 with 23 atoms in the primitive cell, and didn't keep that symmetry.", "The magnetic order is undecided, since the lowest states are too close to rank with confidence.", "The gap depends on the order: in r²SCAN and on the same k-points, another state, with opposed spins and no net moment, has a gap that is 0.08 eV wider.", "Without a U, the gap in r²SCAN of a compound with moments on an open d shell can be several times too narrow."]}, "run_times": {"this_property": ["HSE06 single point with band energies (23 atoms, 30 k-points, bands at 7 k-points, spin-polarised): 2.3 min on 16 vCPUs (AMD EPYC).", "r²SCAN single point with independent-particle optics, 2 runs (23 atoms, 120 k-points, spin-polarised): 94 s (1 k-point for the optics, 71 empty bands) and 24 min (108 empty bands) on 16 vCPUs (AMD EPYC).", "Together these used 7.4 vCPU-hours."]}}